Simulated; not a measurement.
{"formula": "Sc5O7", "space_group": "C2/m", "property": "surface energy and work function", "of": {"face": "(1 0 1)", "termination": "O, with O at 0.24 Å and O at 0.65 Å beneath it as cut"}, "method": {"name": "r²SCAN on a slab", "program": "dft", "known_error": "In our r²SCAN tests, work functions were 0.2 eV too low on average and up to 0.7 (37 faces of 16 crystals), and five elements' mean surface energies within 21% of measurement; compounds' are untested."}, "notes": ["The surface stress is rough: in our test on one face of a metal, it went from 0.8 to 1.9 N/m with the mesh and the thickness.", "The cut breaks 17.5 Sc–O (2.06 to 2.22 Å) bonds per nm², for the two new faces together.", "The slab is bare and stoichiometric. A learned potential (PET-OMat) chose its cut and starting positions, from which r²SCAN relaxed it. A reconstruction may have been missed, and no other thickness was tried."], "values": {"surface_energy_J_per_m2": 1.28, "work_function_eV": 2.69, "tensile_surface_stress_averaged_over_directions_N_per_m": 1.7, "outer_atoms_move_out_from_slab_middle_A": {"O": -0.23}}, "structure": {"cell": {"a": 10.108, "b": 3, "c": 8.972, "beta": 105.46}, "sites": [["Sc", "2a", 0, 0, 0], ["Sc", "4i", 0.109, 0, 0.4169], ["Sc", "4i", 0.3025, 0, 0.189], ["O", "2d", 0, 0.5, 0.5], ["O", "4i", 0.0447, 0, 0.7872], ["O", "4i", 0.2604, 0, 0.6422], ["O", "4i", 0.3428, 0, 0.9473]], "relaxed_in": "r²SCAN", "starting_structure": "a calculated one from the Alexandria database", "slab": {"atoms": 48, "thickness_A": 11.5, "surface_cell": {"a": 3.0, "b": 15.2, "gamma": 90.0}}}, "ground_state": {"method": "r²SCAN", "program": "dft", "energy_above_hull_meV_per_atom": 57, "magnetic_order": "none"}, "run_times": {"this_property": ["The learned potential PET-OMat, first guess at the structure, which DFT may not use (12 atoms): 7 s on 4 vCPUs (Intel Xeon).", "The learned potential PET-OMat, screening and relaxations of candidate slabs, 3 runs (at most 112 atoms): from 66 s (1 face) to 4.6 min (15 faces) on 16 vCPUs, summing to 7.1 min.", "r²SCAN relaxation in a fixed cell (24 atoms, 91 k-points, cell with vacuum, 6 steps): 59 s on 16 vCPUs (AMD EPYC).", "r²SCAN relaxation in a fixed cell (48 atoms, 39 k-points, cell with vacuum, 8 steps): 5 s on one H100 GPU.", "r²SCAN single point, 4 runs: from 83 s (12 atoms, 1,748 k-points) to 4.3 min (24 atoms, 209 k-points, cell with vacuum) on 4 vCPUs (Intel Xeon), summing to 11 min.", "r²SCAN relaxation in a fixed cell (84 atoms, 20 k-points, cell with vacuum, 10 steps): 3.6 min on 16 vCPUs (AMD EPYC).", "r²SCAN single point, 2 runs: 51 s (12 atoms, 1,848 k-points) and 2.3 min (84 atoms, 42 k-points, cell with vacuum) on 16 vCPUs (AMD EPYC).", "Together these used 4.7 vCPU-hours and 5 s of an H100.", "These runs were for 3 cuts of its faces together."]}}